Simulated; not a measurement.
{"formula": "V3W3Al2", "space_group": "R32", "property": "electric field gradients and quadrupole couplings", "method": {"name": "r²SCAN", "program": "dft", "known_error": "In our tests on 74 crystals, none a known magnet or with a U, 83 quadrupole couplings lay typically 10% from the measured ones, but small ones can be far off, and in four salts with nearly degenerate d orbitals Fe's Mössbauer splittings were mostly 1.6 to 3 times too large."}, "notes": ["The gradients are for atoms at rest. Vzz is the tensor's principal value of largest size. A coupling is the size of eQVzz/h, for the isotope's tabulated quadrupole moment Q (Stone, IAEA, INDC(NDS)-0833, 2021).", "Spin–orbit coupling is left out, which can move the gradients at and beside W. In our tests it moved some heavy elements' by next to nothing, and Bi's in Bi₂Se₃ by over half.", "We haven't compared a gradient at W with measurement, so the known error doesn't cover it.", "The gradients are those of the magnetic state, whose order, uneven filling of the orbitals or slight distortion can give a site a gradient or an asymmetry that the structure's symmetry forbids. Where it makes a site's atoms differ, the largest is given. An NQR line leaves out the hyperfine field of that order, which would split it."], "caution": "Some of these results are doubtful; see the notes after them.", "structure": {"cell": {"a": 6.92, "c": 8.375}, "sites": [["V", "9d", 0.7402, 0, 0], ["W", "9e", 0.2484, 0, 0.5], ["Al", "6c", 0, 0, 0.2426]], "relaxed_in": "r²SCAN", "starting_structure": "a calculated one from the Open Quantum Materials Database"}, "values": {"sites": {"V": {"Vzz_1e21_V_per_m2": -0.74, "asymmetry": 0.28, "isotope": "51V", "quadrupole_coupling_size_MHz": 0.934, "highest_NQR_line_MHz": 0.198}, "W": {"Vzz_1e21_V_per_m2": 26.8, "asymmetry": 0.23}, "Al": {"Vzz_1e21_V_per_m2": 0.31, "asymmetry": 0.0, "Vzz_axis": "along c", "isotope": "27Al", "quadrupole_coupling_size_MHz": 1.09, "highest_NQR_line_MHz": 0.328}}}, "ground_state": {"method": "r²SCAN", "program": "dft", "energy_above_hull_meV_per_atom": 46, "magnetic_order": "ferromagnetic"}, "notes_on_the_results": {"notes": ["By Löwdin's projections, Al's p orbital along the axis of Vzz holds 0.88 electrons, and the two across it 0.90 each on average. These counts move charge from anions to cations, so they compare only between sites with like neighbours, and to about 0.03 electron. In our tests an imbalance of under 0.2 electron followed the gradient poorly.", "At V and W, a coarser mesh of k-points may change the gradient by up to a quarter, or by 0.04 × 10²¹ V/m² where it is small.", "The remaining notes are on the crystal's structure and ground state.", "DFT often gives a metal weak moments that the real one lacks, so this one's may not be real."]}, "run_times": {"this_property": ["r²SCAN single point with electric field gradients, 2 runs (8 atoms, spin-polarised): 59 s (2,048 k-points) and 96 s (3,456 k-points) on 16 vCPUs (AMD EPYC).", "r²SCAN single point (8 atoms, 686 k-points, spin-polarised): 1.9 min on 4 vCPUs (AMD EPYC).", "Together these used 49 vCPU-minutes."]}}